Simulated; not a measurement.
{"formula": "BaSb", "space_group": "P-6m2", "property": "infrared spectrum", "method": {"name": "r²SCAN+rVV10, from the harmonic vibrations at Γ and the Born charges, with the response to a field in r²SCAN", "program": "dft", "known_error": "In our tests of r²SCAN on 200 measured infrared and Raman lines of 41 crystals, half of the frequencies were within 1.6% and nine in ten within 7%, soft ones worst, but no intensity was compared with a measurement."}, "notes": ["Only a few kinds of bond are examined in naming a mode's motion, so it may also stretch others.", "The lines are at their harmonic, transverse frequencies. Stability away from Γ wasn't calculated. Intensities are areas, averaged over directions and for a mole of the formula as it's written. A relative one has the largest as 100, and is null where symmetry forbids the line. Brackets give the direction of the field that is absorbed. Only the main shares of the kinetic energy are given.", "The values leave out spin–orbit coupling.", "The remaining notes are on the crystal's structure and ground state.", "With spin–orbit coupling a gap in r²SCAN+rVV10 is usually too narrow, so it needn't be nearer the real one than the gap without."], "caution": "The crystal's structure or ground state is in some doubt; see the notes after the results.", "values": {"infrared_active_lines": 4, "strongest_line_cm-1": 123, "its_intensity_km_per_mol": 118, "total_intensity_km_per_mol": 216, "highest_polar_longitudinal_frequency_cm-1": 145, "lines": [{"frequency_cm-1": 82, "symmetry": "E″", "relative_intensity": null, "raman_active": true, "kinetic_energy": "Sb 100%"}, {"frequency_cm-1": 82, "symmetry": "A2″ (∥ c)", "relative_intensity": 63, "raman_active": false, "kinetic_energy": "Sb 51%, Ba 49%"}, {"frequency_cm-1": 85, "symmetry": "E′ (⊥ c)", "relative_intensity": 21, "raman_active": true, "kinetic_energy": "Ba 92%"}, {"frequency_cm-1": 97, "symmetry": "A2″ (∥ c)", "relative_intensity": 0, "raman_active": false, "kinetic_energy": "Ba 98%"}, {"frequency_cm-1": 117, "symmetry": "A1′", "relative_intensity": null, "raman_active": true, "kinetic_energy": "Sb 100%", "motion": "stretches Sb–Sb"}, {"frequency_cm-1": 123, "symmetry": "E′ (⊥ c)", "relative_intensity": 100, "raman_active": true, "kinetic_energy": "Ba 55%, Sb 45%"}]}, "structure": {"cell": {"a": 5.434, "c": 6.685}, "sites": [["Ba", "1a", 0, 0, 0], ["Ba", "1d", "1/3", "2/3", 0.5], ["Sb", "2i", "2/3", "1/3", 0.2238]], "relaxed_in": "r²SCAN+rVV10", "starting_structure": "a calculated one from the Alexandria database"}, "ground_state": {"method": "r²SCAN+rVV10", "program": "dft", "energy_above_hull_meV_per_atom": 24, "magnetic_order": "none"}, "notes_on_the_results": {"notes": ["By symmetry, the optical modes are A1′ + E″, seen in Raman spectra alone; 2A2″, seen in infrared spectra alone; and 2E′, seen in both Raman and infrared spectra.", "The Born charges, as means over directions and each element's atoms, are 2.16 for Ba and −2.16 for Sb. A line's dipole needn't follow from the mean Born charges, since their principal values run from 1.30 to 2.98 for Ba.", "The remaining notes are on the crystal's structure and ground state.", "Another structure of this formula, one from OQMD in space group P-62m, lies 22 meV per atom below the crystal.", "In r²SCAN+rVV10, a gap as narrow as this crystal's is often half the real one, or less."]}, "run_times": {"this_property": ["r²SCAN+rVV10 finite-difference Γ-point phonons with their ground state (4 atoms, 180 k-points): 13 s on 16 vCPUs (AMD EPYC).", "r²SCAN DFPT permittivity and Born charges with their ground state (4 atoms, 180 k-points, 2,700-point k-mesh for the density and further k-points of its own for the field's response): 5.7 min on 4 vCPUs (AMD EPYC).", "Together these used 26 vCPU-minutes."]}}